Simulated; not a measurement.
{"formula": "MnPt2Au6", "space_group": "C2/m", "property": "orbital make-up of the electronic states", "method": {"name": "r²SCAN, with Löwdin's projections of the states", "program": "our DFT code", "known_error": "In our tests on 61 crystals, our DFT code and VASP agreed within 0.05 eV on a centre and 1 point on a share nine times in ten, but another choice of orbitals often changes a share by 10 to 60% of itself, and typically moves a centre by 0.1 eV, or by 0.3 for an early metal's d and 0.7 for a metal's p."}, "notes": ["Our DFT code projects the states on free atoms' orbitals, made orthogonal by Löwdin's method, and our own script averages over energy, so counts and shares are approximate.", "A shell's centre is the mean energy of the middle 80% of its filled states, over all its element's atoms, and its marks are the means around their 10% and 90% points. Its count includes its share of the bonds, so a formally empty shell has one too.", "Energies are from the Fermi level, and states are counted down to −12 eV. A shell may have gaps between its marks, so its centre is a mean and needn't be a level. Weight in a distant band can pull a mark far out, and the centre too.", "Densities of states are of both spins, and are converged to about 5%, except beside narrow peaks and in dips. Those at the Fermi level are averaged over about 0.1 eV, so beside a steep edge they take in its tail.", "These states are calculated without spin–orbit coupling, which would split Au 5d and Pt 5d.", "The remaining notes are on the crystal's structure and ground state.", "r²SCAN can give a metal moments that are too large, or that the real one lacks, and can choose the wrong order."], "caution": "Some of these results are doubtful; see the notes after them.", "values": {"filled_shells": {"Mn 3d": {"electrons_per_atom": 5.4, "centre_eV": -3.3, "lower_mark_eV": -5.4, "upper_mark_eV": -1.6}, "Pt 5d": {"electrons_per_atom": 9.2, "centre_eV": -2.69, "lower_mark_eV": -5.6, "upper_mark_eV": -1.0}, "Au 5d": {"electrons_per_atom": 9.7, "centre_eV": -4.44, "lower_mark_eV": -6.4, "upper_mark_eV": -2.1}}, "states_at_the_fermi_level_per_eV_per_atom": 0.28, "mean_states_per_eV_per_atom_in_ranges_from_the_fermi_level": {"−1.5 to 0 eV": 0.71, "−0.3 to 0 eV": 0.28, "0 to 0.3 eV": 0.28, "0 to 1.5 eV": 0.32}, "shares_at_the_fermi_level_percent": {"Pt 5d": 26, "Au 5d": 20, "Mn 3d": 6, "the rest": 48}, "states_at_the_fermi_level_per_eV_per_atom_of_its_element": {"Mn 3d": 0.16, "Pt 5d": 0.33, "Au 5d": 0.083}}, "structure": {"cell": {"a": 12.281, "b": 3.991, "c": 6.427, "beta": 107.44}, "sites": [["Mn", "2a", 0, 0, 0], ["Pt", "4i", 0.4485, 0, 0.6732], ["Au", "4i", 0.1096, 0, 0.6689], ["Au", "4i", 0.2203, 0, 0.3327], ["Au", "4i", 0.3386, 0, 0.9972]], "relaxed_in": "r²SCAN", "starting_structure": "a calculated one from the Alexandria database"}, "ground_state": {"method": "r²SCAN", "program": "our DFT code", "energy_above_hull_meV_per_atom": 61, "magnetic_order": "antiferromagnetic"}, "notes_on_the_results": {"notes": ["Within 1.5 eV of the Fermi level the density of states, per eV and atom and averaged over about 0.1 eV, is highest (1.48) at −1.45 eV. Within 1.5 eV of the Fermi level it is lowest (0.27) at +0.20 eV.", "The rest of the states lies in shells that aren't named, such as most elements' outer s, or in no orbital, as between the atoms. At the Fermi level it is so large that the named shells are a poor description. Most metals' empty p shells aren't projected on, so their neighbours' counts and shares take in part of that weight."]}, "run_times": {"this_property": ["Our DFT code, r²SCAN single point with density of states (18 atoms, 10×10×10 k-mesh, 17×17×17 k-mesh for the density of states, spin-polarised): 5.9 min on 16 vCPUs (AMD EPYC)."]}}